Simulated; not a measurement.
{"formula": "Cu2SiSeS2", "space_group": "Imm2", "property": "point defect", "of": {"defect": "V on Cu's site"}, "method": {"name": "HSE06 supercell at one k-point, with the atoms held where r²SCAN left them after a search in PBEsol, and corrected for its size", "program": "VASP 6.6.1, with our DFT code for the band gap and the permittivities, and pydefect 0.10.1 for the correction", "known_error": "Twelve levels of V to Ni in five semiconductors, none an oxide or halide, lay 0.2 eV too near the valence band on average and up to 0.75."}, "notes": ["Charges from +4 to 0 were calculated, in a supercell of 54 atoms whose images lie 11.1 Å apart. There, at one mean-value k-point, away from Γ, VASP relaxed 25 defect structures with PBEsol, and then, with r²SCAN, the best at each charge that the defect held. A relaxation stops, often at its first step in the second functional, once it is predicted to gain under 4 meV more in the first or 8 meV in the second, and that gain is counted. One that runs out of steps may have up to 50 meV left. The size correction (after Kumagai and Oba) uses a static permittivity of 9.8 to 12.5 by axis.", "Where V has a partly filled d or f shell, its levels are less sure, since its structures and spins are r²SCAN's, and a hybrid too can misplace such a shell.", "Only the nearest neighbours are listed, so longer bonds may be left out.", "The remaining notes are on the crystal's structure and ground state.", "r²SCAN puts Cu's and Ag's filled d levels too high, so such a compound's gap is typically 0.6 to 1.1 eV too narrow, and can close."], "caution": "Some of these results are doubtful; see the notes after them.", "structure": {"cell": {"a": 3.745, "b": 11.056, "c": 5.371}, "sites": [["Cu", "4d", 0, 0.3252, 0], ["Si", "2a", 0, 0, 0.0602], ["Se", "2b", 0, 0.5, 0.2856], ["S", "4d", 0, 0.1631, 0.2632]], "relaxed_in": "r²SCAN", "starting_structure": "a calculated one, made by putting other elements into a structure from the Materials Project or the Crystallography Open Database and relaxing it with the learned potential PET-OMat"}, "values": {"host_band_gap_eV": 1.26, "stable_charges": [1, 0], "further_charges_may_be_stable": true, "transition_levels": [{"charges": "+1/0", "above_valence_band_eV": null, "below_conduction_band_eV": null}]}, "ground_state": {"method": "r²SCAN", "program": "our DFT code", "energy_above_hull_meV_per_atom": 5, "magnetic_order": "none"}, "notes_on_the_results": {"notes": ["VASP then ran HSE06 on three of the defect's structures and on the perfect cell, with the atoms held. Those are the states that were stable in r²SCAN or might become so, and the hybrid hasn't tested any other charge. The valence-band top is the perfect cell's highest level, moved by r²SCAN's step from its k-point to the true top, and the gap of 1.3 eV is HSE06's by our DFT code.", "As the Fermi level rises through the gap, the defect's charge goes from +1 to 0. (+1/0) isn't settled: at a charge of 0, a further electron may well be held like the one before it, but this method can't show by how much. It isn't known whether the defect can turn negative.", "Counting from the valence-band top, the study from r²SCAN's energies, in the same gap, has (+2/+1) at 0.15 eV; (+1/0) not settled.", "At a charge of +1, with three unpaired electrons and 93% of the atoms' spin on one V, it has 3 S at 2.39 Å and 1 Se at 2.58 Å, where Cu had 3 S at 2.27 Å and 1 Se at 2.47 Å.", "These further numbers aren't settled. By HSE06's own states, at +2, +1 and 0, (+1/0) lies 0.19 eV inside the conduction band.", "Another form of this crystal is 5 meV per atom lower, so this one may be unstable to a distortion that this supercell can't hold."]}, "run_times": {"this_property": ["Our DFT code, r²SCAN single point (6 atoms, 72 k-points): 6 s on 4 vCPUs (Intel Xeon 6975P-C).", "Our DFT code, HSE06 single point with band energies (6 atoms, 135 k-points, bands at 1 k-point): 36 s on 16 vCPUs (AMD EPYC).", "Our DFT code, r²SCAN single point with band energies (6 atoms, 243 k-points, bands at 4 k-points): 10 s on 4 vCPUs (AMD EPYC).", "Our DFT code, r²SCAN DFPT Γ-point phonons, permittivity and Born charges with their ground state (6 atoms, 320 k-points, further k-points of its own for the field's response): 2.4 min on 4 vCPUs (Intel Xeon 6975P-C).", "pydefect, finite-size charge corrections, 23 runs: 2 to 4 s each on 4 vCPUs, summing to 59 s.", "Its runs, timed or not, include those on the perfect crystal, and the semilocal search for the defect's structures."]}}